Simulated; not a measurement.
{"material": "Cu(111) on La-ended La₂SiO₅(010) (X1 oxyorthosilicate structure)", "family": "metal films on oxides and halides", "design": {"metal": "Cu(111)", "substrate": "La2SiO5(010):La"}, "interface": "Cu(111) on La-ended La₂SiO₅(010) (X1 oxyorthosilicate structure)", "metal_structure": "fcc", "model": "A clean film on a clean face, at 0 K. It is strained to a common cell with at least six of its atoms to a layer, and never to a smaller one or a multiple of that, even where the two lattices match, so it usually meets the face at many different sites. The work of adhesion is the work to part them, or twice the metal's surface energy if that is less. The contact angle follows from it by the Young–Dupré equation.", "method": "r²SCAN+rVV10 with PAW at 450 eV, in the DFT code. The learned potential PET-MAD searched for the face's reconstruction and the film's placing, and DFT relaxed the lowest that it found, with the ceramic's lower half held and the film's outer layers rigid. There is no dipole correction. Each material's crystal and surface energy, and an insulator's band edges, were calculated once beforehand, and aren't among this design's timed runs.", "check_against_measurements": {"summary": "The work of adhesion was compared with published wetting, mostly read at second hand (Harding 1970, Ogino 1973, Li 1992, Gladkikh 2015, and others). Nearly all is of liquid drops, whose works were divided by 0.78, the median ratio of the liquids' measured tensions to the calculated surface energies. On 46 pairs, changes were 0.73 J/m² off, against 0.84 for predicting none, but changes of substrate alone were no better than predicting none, and Fe, Co and Ni on silica came out about 1 J/m² too low. So the least change is supported only for a change of metal. A single contact angle, fitted to all pairs, does better, at 0.60. Pairs that reacted in the laboratory were left out, though some are allowed here, such as Ti on MgO. The angle was not scored, and the height and the barrier are unchecked. Three pairs that were found later, on Y₂O₃ and BaTiO₃, were missed by 0.4 to 0.6 J/m², and leave those figures nearly as they are. Only 16 of the listed crystals were compared, so the rest are unchecked, as are films of Sb, Bi and compounds.", "properties": {"work of adhesion": {"bar": "missed, with an error in a change of 0.73 J/m² where at most 0.45 was allowed, and 73% of signs right where 80% were needed", "least_change_taken_as_resolved": "0.8 J/m²"}}, "failed": {"a work of adhesion's change between two substrates": "an error in a change of 0.68 J/m², against a bar of 0.45 and 0.60 for predicting no change"}}, "warnings": ["This face's ending names its highest atoms, or an ionic crystal's highest cation, which needn't make up its whole outer plane."], "work_of_adhesion_J_per_m2": 0.86, "work_to_part_J_per_m2": 0.86, "work_to_part_before_sides_relax_J_per_m2": 1.21, "work_to_part_by_PET_MAD_J_per_m2": 0.57, "given_back_as_sides_relax_J_per_m2": {"film": 0.17, "ceramic": 0.18}, "contact_angle_degrees": 122, "metal_surface_energy_J_per_m2": 1.85, "ceramic_surface_energy_mean_of_both_faces_J_per_m2": 1.41, "first_layer_above_highest_ceramic_atom_angstrom": 1.91, "first_layer_to_nearest_ceramic_atom": {"Cu–La": {"least_angstrom": 2.74, "mean_angstrom": 3.46, "film_atoms": 22, "film_atoms_near_the_least": 5, "near_means_within_angstrom": 0.35}, "Cu–O": {"least_angstrom": 1.97, "mean_angstrom": 2.99, "film_atoms": 22, "film_atoms_near_the_least": 6, "near_means_within_angstrom": 0.35}, "Cu–Si": {"least_angstrom": 4.59, "mean_angstrom": 5.51, "film_atoms": 22, "film_atoms_near_the_least": 4, "near_means_within_angstrom": 0.35}}, "in_the_top_angstrom_of_a_cell_of_the_bare_face": "2 La and 4 O", "area_angstrom2": 123.8, "film_principal_strains": [0.0556, -0.0288], "angle_as_laid_between_film_shortest_in_plane_bond_and_face_shortest_repeat_degrees": 17.7, "k_mesh": [4, 2, 1], "electron_barrier_with_HSE06_edges_eV": 2.54, "ceramic_HSE06_gap_on_its_mesh_eV": 6.28, "barrier_range_over_the_middle_atoms_eV": 0.74, "barrier_definition": "The bulk's HSE06 conduction edge, lined up on the electrostatic potential at the slab's middle atoms, less the slab's r²SCAN+rVV10 Fermi level. The range is the span of those atoms' line-ups. That span is between single sites of a thin, relaxed slab, and isn't the mean's error. In 173 test designs the innermost atoms alone moved the mean by at most about 0.25 eV.", "bulk_HSE06_and_r2SCAN_edges_seconds_on_16_CPUs": 377, "crystals": ["La₂SiO₅ is indexed in P21/c, with a = 9.288 Å, b = 7.463 Å, c = 7.031 Å, β = 108.5°, as DFT relaxed it. It started from the Materials Project's entry mp-5152, which PET-MAD relaxed first."], "structure_relaxed_by_PET_MAD": {"cell_angstrom": [[7.031, 0.0, 0.0], [-1.126, 17.612, 0.0], [0.0, 0.0, 33.868]], "elements": ["La", "La", "O", "O", "O", "O", "La", "La", "O", "O", "O", "O", "La", "La", "O", "O", "O", "O", "La", "La", "Si", "Si", "O", "O", "O", "O", "O", "O", "O", "O", "Si", "Si", "La", "La", "O", "O", "O", "O", "La", "La", "O", "O", "O", "O", "La", "La", "O", "O", "O", "O", "La", "La", "Si", "Si", "O", "O", "O", "O", "O", "O", "O", "O", "Si", "Si", "La", "La", "O", "O", "O", "O", "La", "La", "O", "O", "O", "O", "La", "La", "O", "O", "O", "O", "La", "La", "Si", "Si", "O", "O", "O", "O", "O", "O", "O", "O", "Si", "Si", "La", "La", "O", "O", "O", "O", "La", "La", "O", "O", "O", "O", "La", "La", "O", "O", "O", "O", "La", "La", "Si", "Si", "O", "O", "O", "O", "O", "O", "O", "O", "Si", "Si", "Cu", "Cu", "Cu", "Cu", "Cu", "Cu", "Cu", "Cu", "Cu", "Cu", "Cu", "Cu", "Cu", "Cu", "Cu", "Cu", "Cu", "Cu", "Cu", "Cu", "Cu", "Cu", "Cu", "Cu", "Cu", "Cu", "Cu", "Cu", "Cu", "Cu", "Cu", "Cu", "Cu", "Cu", "Cu", "Cu", "Cu", "Cu", "Cu", "Cu", "Cu", "Cu", "Cu", "Cu", "Cu", "Cu", "Cu", "Cu", "Cu", "Cu", "Cu", "Cu", "Cu", "Cu", "Cu", "Cu", "Cu", "Cu", "Cu", "Cu", "Cu", "Cu", "Cu", "Cu", "Cu", "Cu", "Cu", "Cu", "Cu", "Cu", "Cu", "Cu", "Cu", "Cu", "Cu", "Cu", "Cu", "Cu", "Cu", "Cu", "Cu", "Cu", "Cu", "Cu", "Cu", "Cu", "Cu", "Cu"], "positions_angstrom": [[6.188, 13.593, 19.806], [3.266, 4.646, 19.793], [1.304, 14.456, 19.635], [5.558, 5.494, 19.872], [3.934, 12.786, 20.371], [1.121, 3.704, 20.015], [1.252, 16.686, 19.543], [5.428, 7.76, 19.589], [0.074, 9.353, 18.77], [4.143, 0.562, 18.708], [3.185, 7.118, 19.939], [-1.061, 16.121, 19.834], [4.813, 16.505, 17.866], [1.92, 7.679, 18.021], [0.404, 12.041, 18.183], [4.491, 3.248, 18.135], [4.995, 14.13, 17.906], [2.116, 5.367, 17.887], [2.738, 13.189, 18.368], [-0.156, 4.316, 18.3], [0.334, 10.492, 17.663], [4.418, 1.705, 17.613], [2.628, 15.632, 17.511], [-0.307, 6.816, 17.576], [0.236, 16.622, 17.254], [4.331, 7.792, 17.311], [1.708, 10.031, 16.877], [5.809, 1.273, 16.847], [6.202, 10.536, 16.479], [3.267, 1.744, 16.424], [1.426, 15.816, 16.413], [5.535, 7.011, 16.459], [5.962, 12.984, 16.096], [3.038, 4.213, 16.074], [3.706, 12.149, 16.116], [0.797, 3.355, 16.085], [1.039, 14.293, 15.988], [5.169, 5.491, 16.006], [3.943, 9.775, 15.762], [1.01, 0.99, 15.739], [5.174, 16.784, 15.129], [2.249, 7.967, 15.139], [1.762, 16.738, 15.132], [5.858, 7.945, 15.186], [0.422, 9.764, 14.384], [4.504, 0.971, 14.338], [4.794, 14.25, 14.276], [1.853, 5.444, 14.257], [0.249, 12.142, 14.222], [4.349, 3.351, 14.204], [2.471, 13.111, 14.305], [6.565, 4.32, 14.293], [4.986, 15.818, 13.848], [2.043, 7.018, 13.849], [2.629, 10.605, 13.778], [6.711, 1.8, 13.775], [5.093, 9.978, 13.532], [2.15, 1.185, 13.52], [3.745, 16.386, 12.948], [0.79, 7.588, 12.969], [-0.802, 15.788, 12.779], [3.278, 6.988, 12.77], [3.848, 10.58, 12.667], [0.895, 1.774, 12.667], [-0.699, 13.325, 12.341], [3.38, 4.519, 12.341], [1.567, 14.212, 12.32], [5.646, 5.406, 12.32], [4.031, 12.16, 12.268], [1.079, 3.354, 12.268], [1.403, 16.638, 12.122], [5.482, 7.832, 12.122], [-0.038, 9.695, 11.376], [4.041, 0.889, 11.376], [3.566, 9.663, 11.379], [0.614, 0.857, 11.379], [4.924, 16.457, 10.564], [1.971, 7.651, 10.564], [0.673, 12.131, 10.448], [4.752, 3.325, 10.448], [5.1, 14.088, 10.501], [2.148, 5.282, 10.501], [2.81, 13.415, 10.467], [-0.143, 4.609, 10.467], [0.323, 10.572, 10.079], [4.402, 1.766, 10.079], [2.702, 15.889, 9.864], [-0.251, 7.083, 9.864], [0.261, 16.396, 10.015], [4.339, 7.59, 10.015], [1.501, 9.789, 9.232], [5.58, 0.983, 9.232], [6.16, 10.721, 8.947], [3.207, 1.915, 8.947], [1.354, 15.91, 8.93], [5.432, 7.104, 8.93], [6.147, 13.187, 8.369], [3.194, 4.381, 8.369], [3.709, 12.384, 8.479], [0.756, 3.578, 8.479], [1.309, 14.39, 8.367], [5.388, 5.584, 8.367], [3.894, 10.088, 8.968], [0.941, 1.282, 8.968], [5.524, 15.648, 8.183], [2.572, 6.842, 8.183], [1.241, 17.03, 7.728], [5.32, 8.224, 7.728], [0.509, 9.664, 6.802], [4.588, 0.858, 6.802], [5.055, 13.892, 6.354], [2.102, 5.086, 6.354], [0.898, 11.998, 6.811], [4.977, 3.192, 6.811], [2.644, 13.29, 6.644], [6.723, 4.484, 6.644], [5.242, 15.512, 6.583], [2.289, 6.706, 6.583], [3.21, 9.609, 6.786], [0.258, 0.803, 6.786], [5.569, 9.374, 5.5], [2.617, 0.568, 5.5], [3.898, 16.265, 6.141], [0.946, 7.459, 6.141], [-0.388, 16.039, 5.8], [3.69, 7.233, 5.8], [4.414, 8.622, 6.276], [0.335, 17.428, 6.276], [7.322, 1.319, 22.259], [11.817, 0.564, 22.228], [9.352, -0.228, 22.37], [7.816, 3.729, 21.952], [5.27, 2.961, 22.274], [9.835, 2.153, 22.264], [8.192, 6.184, 22.254], [5.712, 5.398, 21.968], [10.318, 4.575, 22.52], [6.242, 7.793, 22.379], [10.554, 7.036, 22.042], [6.649, 10.189, 22.2], [11.256, 9.39, 22.289], [8.621, 8.606, 22.254], [7.241, 12.532, 22.375], [4.674, 11.801, 22.052], [9.194, 10.953, 22.26], [7.777, 14.937, 22.313], [5.235, 14.206, 22.468], [9.769, 13.366, 22.021], [5.719, 16.53, 21.846], [10.231, 15.797, 22.299], [8.715, 1.146, 24.307], [6.221, 0.335, 24.219], [10.761, -0.455, 24.324], [9.107, 3.548, 24.285], [6.73, 2.747, 24.231], [11.221, 1.951, 24.287], [9.644, 5.984, 24.302], [7.114, 5.138, 24.158], [11.786, 4.331, 24.328], [7.662, 7.543, 24.324], [5.059, 6.718, 24.181], [8.114, 9.977, 24.274], [5.626, 9.145, 24.322], [10.147, 8.356, 24.244], [8.696, 12.367, 24.276], [6.043, 11.552, 24.244], [10.654, 10.76, 24.26], [9.17, 14.741, 24.275], [6.664, 13.938, 24.352], [11.106, 13.147, 24.282], [7.043, 16.35, 24.233], [4.615, 15.589, 24.306], [10.146, 0.934, 26.312], [7.641, 0.134, 26.312], [5.135, -0.667, 26.312], [10.632, 3.336, 26.312], [8.126, 2.535, 26.312], [5.621, 1.735, 26.312], [11.118, 5.737, 26.312], [8.612, 4.937, 26.312], [6.106, 4.136, 26.312], [9.098, 7.338, 26.312], [6.592, 6.538, 26.312], [9.583, 9.74, 26.312], [7.078, 8.94, 26.312], [4.572, 8.139, 26.312], [10.069, 12.142, 26.312], [7.563, 11.341, 26.312], [5.058, 10.541, 26.312], [10.555, 14.543, 26.312], [8.049, 13.743, 26.312], [5.543, 12.942, 26.312], [8.535, 16.144, 26.312], [6.029, 15.344, 26.312], [7.129, 1.468, 28.368], [11.655, 0.667, 28.368], [9.149, -0.133, 28.368], [7.615, 3.869, 28.368], [5.109, 3.069, 28.368], [9.635, 2.268, 28.368], [8.101, 6.271, 28.368], [5.595, 5.47, 28.368], [10.121, 4.67, 28.368], [6.081, 7.872, 28.368], [10.606, 7.072, 28.368], [6.566, 10.274, 28.368], [11.092, 9.473, 28.368], [8.586, 8.673, 28.368], [7.052, 12.675, 28.368], [4.546, 11.875, 28.368], [9.072, 11.074, 28.368], [7.538, 15.077, 28.368], [5.032, 14.276, 28.368], [9.558, 13.476, 28.368], [5.518, 16.678, 28.368], [10.043, 15.878, 28.368]]}, "structure_relaxed_by_DFT": {"cell_angstrom": [[7.031, 0.0, 0.0], [-1.126, 17.612, 0.0], [0.0, 0.0, 33.868]], "elements": ["La", "La", "O", "O", "O", "O", "La", "La", "O", "O", "O", "O", "La", "La", "O", "O", "O", "O", "La", "La", "Si", "Si", "O", "O", "O", "O", "O", "O", "O", "O", "Si", "Si", "La", "La", "O", "O", "O", "O", "La", "La", "O", "O", "O", "O", "La", "La", "O", "O", "O", "O", "La", "La", "Si", "Si", "O", "O", "O", "O", "O", "O", "O", "O", "Si", "Si", "La", "La", "O", "O", "O", "O", "La", "La", "O", "O", "O", "O", "La", "La", "O", "O", "O", "O", "La", "La", "Si", "Si", "O", "O", "O", "O", "O", "O", "O", "O", "Si", "Si", "La", "La", "O", "O", "O", "O", "La", "La", "O", "O", "O", "O", "La", "La", "O", "O", "O", "O", "La", "La", "Si", "Si", "O", "O", "O", "O", "O", "O", "O", "O", "Si", "Si", "Cu", "Cu", "Cu", "Cu", "Cu", "Cu", "Cu", "Cu", "Cu", "Cu", "Cu", "Cu", "Cu", "Cu", "Cu", "Cu", "Cu", "Cu", "Cu", "Cu", "Cu", "Cu", "Cu", "Cu", "Cu", "Cu", "Cu", "Cu", "Cu", "Cu", "Cu", "Cu", "Cu", "Cu", "Cu", "Cu", "Cu", "Cu", "Cu", "Cu", "Cu", "Cu", "Cu", "Cu", "Cu", "Cu", "Cu", "Cu", "Cu", "Cu", "Cu", "Cu", "Cu", "Cu", "Cu", "Cu", "Cu", "Cu", "Cu", "Cu", "Cu", "Cu", "Cu", "Cu", "Cu", "Cu", "Cu", "Cu", "Cu", "Cu", "Cu", "Cu", "Cu", "Cu", "Cu", "Cu", "Cu", "Cu", "Cu", "Cu", "Cu", "Cu", "Cu", "Cu", "Cu", "Cu", "Cu", "Cu"], "positions_angstrom": [[6.207, 13.606, 19.778], [3.278, 4.682, 19.767], [1.358, 14.466, 19.697], [5.6, 5.516, 19.903], [3.972, 12.732, 20.297], [1.155, 3.69, 19.994], [1.256, 16.7, 19.535], [5.424, 7.774, 19.581], [0.096, 9.363, 18.769], [4.16, 0.585, 18.723], [3.187, 7.14, 19.898], [-1.041, 16.139, 19.824], [4.802, 16.519, 17.873], [1.912, 7.686, 17.987], [0.417, 12.06, 18.168], [4.513, 3.269, 18.114], [4.997, 14.153, 17.884], [2.1, 5.373, 17.858], [2.758, 13.199, 18.345], [-0.143, 4.33, 18.286], [0.355, 10.502, 17.66], [4.431, 1.715, 17.61], [2.622, 15.648, 17.503], [-0.314, 6.818, 17.557], [0.23, 16.634, 17.234], [4.334, 7.821, 17.282], [1.742, 10.048, 16.89], [5.815, 1.268, 16.837], [6.223, 10.537, 16.475], [3.268, 1.741, 16.432], [1.427, 15.827, 16.396], [5.535, 7.024, 16.433], [5.98, 12.983, 16.093], [3.045, 4.202, 16.07], [3.72, 12.15, 16.123], [0.793, 3.349, 16.089], [1.055, 14.292, 15.989], [5.162, 5.499, 15.99], [3.952, 9.779, 15.749], [1.008, 0.983, 15.727], [5.153, 16.781, 15.138], [2.221, 7.972, 15.149], [1.752, 16.74, 15.104], [5.858, 7.951, 15.154], [0.429, 9.766, 14.379], [4.51, 0.966, 14.345], [4.789, 14.241, 14.275], [1.844, 5.439, 14.263], [0.25, 12.153, 14.208], [4.344, 3.356, 14.192], [2.479, 13.11, 14.302], [6.568, 4.315, 14.288], [4.981, 15.813, 13.851], [2.037, 7.016, 13.855], [2.632, 10.609, 13.78], [6.71, 1.802, 13.774], [5.096, 9.974, 13.526], [2.149, 1.178, 13.518], [3.746, 16.384, 12.942], [0.794, 7.587, 12.956], [-0.798, 15.786, 12.788], [3.283, 6.986, 12.784], [3.848, 10.58, 12.667], [0.895, 1.774, 12.667], [-0.699, 13.325, 12.341], [3.38, 4.519, 12.341], [1.567, 14.212, 12.32], [5.646, 5.406, 12.32], [4.031, 12.16, 12.268], [1.079, 3.354, 12.268], [1.403, 16.638, 12.122], [5.482, 7.832, 12.122], [-0.038, 9.695, 11.376], [4.041, 0.889, 11.376], [3.566, 9.663, 11.379], [0.614, 0.857, 11.379], [4.924, 16.457, 10.564], [1.971, 7.651, 10.564], [0.673, 12.131, 10.448], [4.752, 3.325, 10.448], [5.1, 14.088, 10.501], [2.148, 5.282, 10.501], [2.81, 13.415, 10.467], [-0.143, 4.609, 10.467], [0.323, 10.572, 10.079], [4.402, 1.766, 10.079], [2.702, 15.889, 9.864], [-0.251, 7.083, 9.864], [0.261, 16.396, 10.015], [4.339, 7.59, 10.015], [1.501, 9.789, 9.232], [5.58, 0.983, 9.232], [6.16, 10.721, 8.947], [3.207, 1.915, 8.947], [1.354, 15.91, 8.93], [5.432, 7.104, 8.93], [6.147, 13.187, 8.369], [3.194, 4.381, 8.369], [3.709, 12.384, 8.479], [0.756, 3.578, 8.479], [1.309, 14.39, 8.367], [5.388, 5.584, 8.367], [3.894, 10.088, 8.968], [0.941, 1.282, 8.968], [5.524, 15.648, 8.183], [2.572, 6.842, 8.183], [1.241, 17.03, 7.728], [5.32, 8.224, 7.728], [0.509, 9.664, 6.802], [4.588, 0.858, 6.802], [5.055, 13.892, 6.354], [2.102, 5.086, 6.354], [0.898, 11.998, 6.811], [4.977, 3.192, 6.811], [2.644, 13.29, 6.644], [6.723, 4.484, 6.644], [5.242, 15.512, 6.583], [2.289, 6.706, 6.583], [3.21, 9.609, 6.786], [0.258, 0.803, 6.786], [5.569, 9.374, 5.5], [2.617, 0.568, 5.5], [3.898, 16.265, 6.141], [0.946, 7.459, 6.141], [-0.388, 16.039, 5.8], [3.69, 7.233, 5.8], [4.414, 8.622, 6.276], [0.335, 17.428, 6.276], [7.333, 1.313, 22.238], [11.829, 0.567, 22.191], [9.369, -0.232, 22.363], [7.831, 3.725, 21.927], [5.282, 2.957, 22.262], [9.832, 2.146, 22.248], [8.221, 6.179, 22.27], [5.728, 5.394, 21.969], [10.318, 4.556, 22.502], [6.268, 7.796, 22.369], [10.589, 7.02, 22.065], [6.671, 10.187, 22.18], [11.268, 9.38, 22.285], [8.651, 8.603, 22.228], [7.251, 12.529, 22.364], [4.677, 11.783, 22.01], [9.2, 10.954, 22.243], [7.781, 14.935, 22.286], [5.245, 14.194, 22.449], [9.787, 13.369, 21.989], [5.727, 16.523, 21.848], [10.256, 15.798, 22.286], [8.719, 1.143, 24.282], [6.218, 0.337, 24.197], [10.774, -0.449, 24.299], [9.111, 3.541, 24.262], [6.735, 2.743, 24.207], [11.221, 1.957, 24.26], [9.664, 5.978, 24.282], [7.126, 5.134, 24.151], [11.792, 4.34, 24.296], [7.678, 7.547, 24.302], [5.076, 6.727, 24.165], [8.115, 9.978, 24.248], [5.638, 9.148, 24.298], [10.145, 8.361, 24.231], [8.704, 12.371, 24.252], [6.04, 11.554, 24.218], [10.656, 10.763, 24.234], [9.171, 14.748, 24.242], [6.67, 13.938, 24.322], [11.105, 13.145, 24.242], [7.054, 16.348, 24.216], [4.623, 15.586, 24.28], [10.134, 0.926, 26.276], [7.628, 0.125, 26.276], [5.123, -0.675, 26.276], [10.62, 3.328, 26.276], [8.114, 2.527, 26.276], [5.608, 1.726, 26.276], [11.105, 5.729, 26.276], [8.6, 4.929, 26.276], [6.094, 4.128, 26.276], [9.085, 7.33, 26.276], [6.58, 6.53, 26.276], [9.571, 9.732, 26.276], [7.065, 8.931, 26.276], [4.56, 8.131, 26.276], [10.057, 12.134, 26.276], [7.551, 11.333, 26.276], [5.045, 10.532, 26.276], [10.542, 14.535, 26.276], [8.037, 13.735, 26.276], [5.531, 12.934, 26.276], [8.522, 16.136, 26.276], [6.017, 15.336, 26.276], [7.117, 1.46, 28.332], [11.643, 0.659, 28.332], [9.137, -0.142, 28.332], [7.603, 3.861, 28.332], [5.097, 3.061, 28.332], [9.623, 2.26, 28.332], [8.088, 6.263, 28.332], [5.583, 5.462, 28.332], [10.108, 4.662, 28.332], [6.068, 7.864, 28.332], [10.594, 7.063, 28.332], [6.554, 10.266, 28.332], [11.08, 9.465, 28.332], [8.574, 8.664, 28.332], [7.04, 12.667, 28.332], [4.534, 11.867, 28.332], [9.06, 11.066, 28.332], [7.525, 15.069, 28.332], [5.02, 14.268, 28.332], [9.545, 13.468, 28.332], [5.505, 16.67, 28.332], [10.031, 15.869, 28.332]]}, "notes_on_the_results": {"warnings": ["The ceramic's top, from which the height is taken, is at its highest O, and 0.52 Å above the bare face's. Of the atoms in its outer 1 Å, 4 of 8 O have risen by 0.17 to 0.54 Å and 1 of 4 La has risen by 0.14 Å. The rest have kept their heights within 0.1 Å."]}, "run_times": ["search of a film's placings with PET-MAD (216 atoms): 169 s on 16 vCPUs (AMD EPYC).", "r²SCAN+rVV10 relaxation of a slab (216 atoms): 634 s on 60 vCPUs (Intel Xeon).", "r²SCAN+rVV10 relaxation of a slab, 4 runs (88 to 128 atoms): 92 to 1,418 s each on 16 vCPUs (AMD EPYC, Intel Xeon).", "r²SCAN+rVV10 levels of a slab (216 atoms): 218 s on 60 vCPUs (AMD EPYC)."]}